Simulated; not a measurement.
{"step": "BF2* → BF* + F*", "covered_by": "B*, 26 in the cell, or 23.4 a nm²", "face": "Mo(321)", "about": "Part of a network of reactions for the thermal atomic layer deposition of Mo on itself. The slab was cut from the crystal at rev-vdW-DF2's lattice (a = 3.149 Å), and is 8.2 Å thick, with its lowest 45% of atoms held. It has narrow (110) terraces, between close-packed steps. In rev-vdW-DF2's tests of this slab with Cl, CO and an adatom, a finer k-mesh than the energies' moved an energy of adsorption by up to 0.02 eV (0.9%), a wider cell (where the site was the same) by 0.010 eV (0.5%), and more held layers by 0.007 eV (0.4%), where the percentages are of those energies' mean size.", "method": "Plane-wave PAW DFT in our DFT code. rev-vdW-DF2 made the structures and vibrations, from starts that learned potentials proposed, and r²SCAN+rVV10, optB88-vdW and RPBE are single points on those structures. optB88-vdW is close kin to rev-vdW-DF2, so their agreement shows little. RPBE has no dispersion, so it binds large fragments too weakly, to the slab and to each other. A star marks what is adsorbed. Energies are electronic, with no zero-point energy unless they say so. PET-MAD ran with D3 dispersion. The slab is Mo66, with its lowest 30 atoms held, in a cell of 1.11 nm² by 25 Å, with a dipole correction. Its k-mesh is 2×2 shifted for structures and 3×3 for energies, which are extrapolated from a Gaussian smearing of 0.2 eV. Each energy had a search for lower electronic states. rev-vdW-DF2's also tested for a magnet, and the other methods have spin only where it found one. In a bond or a structure the slab's atoms are marked (s) and the layer's (l), and z is from the slab's highest atom under the layer alone. Atoms count as bonded within 1.22 times the sum of their covalent radii plus 0.1 Å, and hollows of different stacking aren't told apart. Wavenumbers are with the slab held still, so by the reduced mass the stretch of a bond to one of its atoms is too low, by up to about half where that atom is much the lighter. The layer is held still too, so the stretch of a heavy atom's bond to one of its light atoms can be several times too low. The layer serves as the surface. Its atoms stay near their places in the lowest arrangement found in which all touch the slab, and none of the slab's moves by over about 1.8 Å. Each energy is taken against that layer alone. Whatever the equation names is added to the whole layer. Whether such a layer would form, or last at a process's temperature, isn't tested here. Each reactant and product is at its lowest found, in a cell of its own with the whole layer.", "the_layer_alone_in_rev-vdW-DF2": {"copies_by_their_bonds": {"B to 3 Mo": 17, "B to 4 Mo": 5, "B to 5 Mo": 3, "B to 2 Mo": 1}, "contacts_of_bonding_length_between_copies": {"B–B": 41}, "it_rebuilds_the_face": "It moves atoms of the slab by up to about 1.4 Å."}, "search": "The learned potential PET-MAD began 18 scans and 40 guesses with the bonds half made, and refined the lowest. DFT tried 2 of its lowest paths, and a lower one may exist. Moves between sites are taken to be faster than the step.", "known_errors": ["Against 15 barriers of small molecules on Ru, Rh, Ir and NiAl, derived from measurements (three are those of functionals that match molecular beams, one of them RPBE), the mean absolute error was 0.41 eV (46% of the mean size) in rev-vdW-DF2, 0.50 (55%) in r²SCAN+rVV10, 0.35 (39%) in optB88-vdW and 0.16 (18%) in RPBE. On average rev-vdW-DF2 put the 7 from the gas 0.56 eV (77%) too low, the 5 splittings on the surface 0.29 eV (31%) too low and the 3 recombinations 0.28 eV (22%) too high. In rev-vdW-DF2, 29 differences between them of over 0.2 eV (0.87 on average) were 58% off, and 86% had the right sign. So rev-vdW-DF2 missed our pass mark (0.2 eV and 25%, with differences under 50% off and 85% right in sign). RPBE met it. Trends between faces are barely tested. No measured case had a halogen, a precursor or a large ligand, or was on Mo or a silicide.", "That check is of clean faces. Among spectators only two values were checked, water's binding among O on Ru and CO's barrier to burning among O on Rh (with 0.44 of a layer, against the measured 0.5), and the mean absolute error was 0.18 eV (20% of the mean size) in rev-vdW-DF2, 0.33 (37%) in r²SCAN+rVV10, 0.18 (21%) in optB88-vdW and 0.27 (30%) in RPBE. These are too few for a pass.", "A lower arrangement may exist. A fragment that is no step's reactant has seldom had such a start.", "Of 161 random states and tops on covered faces, a search twice as long from another seed found one lower by over 0.1 eV for 29 (18%), by 1.12 eV at most, and only a higher one for 25. It found one for 1 of the 2 that had none.", "In 14 random cases with no spin in the narrower cells, VASP's r²SCAN+rVV10 gave the saddles' heights over their two ends within 0.008 eV of this program's on average (1.0% of their mean size), and 0.04 eV at worst."], "outcome": "The top is a saddle that was converged on DFT's forces, with a negative curvature along its mode. DFT relaxations from its two sides gave the structures before and after it. Those could stop at 0.05 eV/Å, so either may be a shelf and no true minimum.", "top_above_the_reactants_eV": {"covered": {"rev-vdW-DF2": 1.1, "r²SCAN+rVV10": 1.14, "optB88-vdW": 1.18, "RPBE": 1.03, "range": "0.15 eV, 13% of their mean size (0.08 eV without RPBE)"}, "clean": {"rev-vdW-DF2": 0.11, "r²SCAN+rVV10": 0.04, "optB88-vdW": 0.14, "RPBE": 0.15}}, "top_above_the_products_eV": {"covered": {"rev-vdW-DF2": 0.99, "r²SCAN+rVV10": 0.93, "optB88-vdW": 1.11, "RPBE": 0.74, "range": "0.37 eV, 39% of their mean size (0.18 eV without RPBE)"}, "clean": {"rev-vdW-DF2": 1.27, "r²SCAN+rVV10": 1.33, "optB88-vdW": 1.27, "RPBE": 1.41}}, "reaction_energy_eV": {"covered": {"rev-vdW-DF2": 0.11, "r²SCAN+rVV10": 0.21, "optB88-vdW": 0.07, "RPBE": 0.3, "range": "0.23 eV, 133% of their mean size (0.14 eV without RPBE)", "signs": "agree"}, "clean": {"rev-vdW-DF2": -1.16, "r²SCAN+rVV10": -1.29, "optB88-vdW": -1.13, "RPBE": -1.26}}, "rise_of_the_top_from_the_clean_face_eV": {"rev-vdW-DF2": 0.82, "r²SCAN+rVV10": 1.0, "optB88-vdW": 0.86, "RPBE": 0.5, "range": "0.50 eV, 63% of their mean size (0.18 eV without RPBE)", "signs": "agree"}, "rates": {"about": "By transition-state theory, at kT/h over the highest in free energy of the top and the two sides, with no tunnelling, diffusion or count of equivalent paths. Where two fragments meet, a constant is per site, and is to be multiplied by both coverages. The adsorbate's atoms vibrate harmonically on a rigid slab, with imaginary modes and those under 50 cm⁻¹ raised to that, which understates the entropy of what is loosely bound. They leave out the layer's own vibrations and the entropy of its arrangements.", "°C": [200, 300, 400], "forward": {"rev-vdW-DF2_zero_point_change_to_the_top_eV": -0.05, "rev-vdW-DF2_prefactor_over_the_top_at_300_°C_per_s": "1.3e+12", "log10_rate_constant_per_s": {"rev-vdW-DF2": [0.9, 2.8, 4.3], "r²SCAN+rVV10": [0.4, 2.5, 3.9], "optB88-vdW": [0.0, 2.1, 3.7], "RPBE": [1.6, 3.5, 4.8], "range": [1.6, 1.4, 1.1], "range_without_RPBE": [0.9, 0.7, 0.6]}}, "backward": {"rev-vdW-DF2_zero_point_change_to_the_top_eV": -0.04, "rev-vdW-DF2_prefactor_over_the_top_at_300_°C_per_s": "1.3e+13", "log10_rate_constant_per_s": {"rev-vdW-DF2": [3.0, 4.8, 6.1], "r²SCAN+rVV10": [3.6, 5.3, 6.5], "optB88-vdW": [1.7, 3.7, 5.2], "RPBE": [5.7, 7.0, 8.0], "range": [4.0, 3.3, 2.8], "range_without_RPBE": [1.9, 1.6, 1.3]}}}, "in_rev-vdW-DF2": {"apart": {"BF2*": "B to 2 B", "BF*": "B to 4 B and 1 Mo", "F*": "F to 1 B"}, "along_the_path": {"before": {"eV_against_the_top_on_the_structures_mesh": -0.5, "parting_B2–F3_Å": 1.44, "bonded": "B to 2 B and 1 Mo; F to 1 Mo"}, "top": {"eV_against_the_top_on_the_structures_mesh": 0.0, "parting_B2–F3_Å": 2.08, "bonded": "B to 2 B; F to 1 Mo"}, "after": {"eV_against_the_top_on_the_structures_mesh": -0.67, "parting_B2–F3_Å": 2.71, "bonded": "B to 2 B and 2 Mo; F to 1 Mo"}}, "at_the_top": {"bonds_to_the_slab_Å": {"B2–B(l)": [1.68, 1.71], "F3–Mo(s)": [1.97]}, "own_bonds_Å": {"F1–B2": 1.31}, "bader_charge_e": -0.53, "bader_charges_e": {"F1": -0.82, "B2": 0.95, "F3": -0.66}, "work_function_eV": {"the_layer_alone": 5.26, "with_it": 5.45}, "wavenumbers_cm-1": "239i 85 145 160 282 413 463 529 1347", "structure_Å": "F1 0.00 0.00 3.34; B2 -0.04 0.39 2.09; F3 0.87 2.22 2.48; B(l) -1.11 0.44 0.79; B(l) 0.86 0.05 0.67; Mo(s) 1.91 2.04 0.82"}}, "notes_on_the_results": {"doubts": ["F* moves an atom of the slab or the layer by 0.9 Å, so it doesn't simply lie on the face as that was cut.", "The top moves an atom of the slab or the layer by 1.22 Å, so it doesn't simply lie on the face as that was cut."]}, "run_times": ["a search for a fragment's layers with the learned potential PET-MAD (92 atoms): 2,033 s on 16 vCPUs (AMD EPYC).", "anneals by molecular dynamics, and relaxations with a learned potential, and not DFT (92 atoms): 114 s on one shared H100.", "relaxations with a learned potential, and not DFT (92 atoms): 2 s on one shared H100.", "rev-vdW-DF2 relaxation of a slab in our DFT code, 5 runs (92 atoms): 84 to 267 s each on 16 vCPUs (AMD EPYC, Intel Xeon).", "rev-vdW-DF2 single point on a slab in our DFT code, with a search for lower electronic states, 6 runs (92 to 95 atoms): 32 to 960 s each on 16 vCPUs (AMD EPYC, Intel Xeon).", "a search for a fragment's poses with the learned potential PET-MAD (95 atoms): 676 s on 16 vCPUs (AMD EPYC).", "a search for a step's saddles with the learned potential PET-MAD (95 atoms): 860 s on 16 vCPUs (Intel Xeon).", "rev-vdW-DF2 search for a saddle and its ends in our DFT code, with the learned potential PET-MAD choosing the steps (95 atoms): 1,040 s on 16 vCPUs (AMD EPYC).", "r²SCAN+rVV10 single point on a slab in our DFT code, with a search for lower electronic states, 3 runs (92 to 95 atoms): 217 to 390 s each on 16 vCPUs (Intel Xeon).", "optB88-vdW single point on a slab in our DFT code, with a search for lower electronic states, 3 runs (92 to 95 atoms): 60 to 284 s each on 16 vCPUs (AMD EPYC, Intel Xeon).", "RPBE single point on a slab in our DFT code, with a search for lower electronic states, 3 runs (92 to 95 atoms): 50 to 115 s each on 16 vCPUs (AMD EPYC, Intel Xeon).", "rev-vdW-DF2 force constants of an adsorbate by finite differences in our DFT code (95 atoms): 369 s on 16 vCPUs (Intel Xeon)."]}